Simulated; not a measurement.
{"formula": "CdMnCl6", "space_group": "R-3m", "property": "electric field gradients and quadrupole couplings", "method": {"name": "r²SCAN+U+rVV10 (U = 1.7 eV on Mn)", "program": "dft", "known_error": "In our tests on 74 crystals, none a known magnet or with a U, 83 quadrupole couplings lay typically 10% from the measured ones, but small ones can be far off, and in four salts with nearly degenerate d orbitals Fe's Mössbauer splittings were mostly 1.6 to 3 times too large."}, "notes": ["The gradients are for atoms at rest. Vzz is the tensor's principal value of largest size. A coupling is the size of eQVzz/h, for the isotope's tabulated quadrupole moment Q (Stone, IAEA, INDC(NDS)-0833, 2021).", "The gradients are those of the magnetic state, whose order, uneven filling of the orbitals or slight distortion can give a site a gradient or an asymmetry that the structure's symmetry forbids. Where it makes a site's atoms differ, the largest is given. An NQR line leaves out the hyperfine field of that order, which would split it.", "The remaining notes are on the crystal's structure and ground state.", "In our tests on five chlorides and bromides, the gap in r²SCAN with a U was up to 1.5 eV too narrow.", "r²SCAN+U+rVV10 can choose the wrong magnetic order, or give one to a crystal that really has none."], "caution": "The crystal's structure or ground state is in some doubt; see the notes after the results.", "structure": {"cell": {"a": 12.267, "c": 6.386}, "sites": [["Cd", "3a", 0, 0, 0], ["Mn", "3b", 0, 0, 0.5], ["Cl", "18h", 0.0878, 0.9122, 0.2889]], "relaxed_in": "r²SCAN+U+rVV10 (U = 1.7 eV on Mn)", "starting_structure": "a calculated one from the Alexandria database"}, "values": {"sites": {"Cd": {"Vzz_1e21_V_per_m2": -5.34, "asymmetry": 0.0}, "Mn": {"Vzz_1e21_V_per_m2": 0.5, "asymmetry": 0.0, "isotope": "55Mn", "quadrupole_coupling_size_MHz": 4.01, "highest_NQR_line_MHz": 1.2}, "Cl": {"Vzz_1e21_V_per_m2": 18.1, "asymmetry": 0.7, "Vzz_axis": "towards a neighbouring Mn", "isotope": "35Cl", "quadrupole_coupling_size_MHz": 35.7, "highest_NQR_line_MHz": 19.3}}}, "ground_state": {"method": "r²SCAN+U+rVV10", "program": "dft", "energy_above_hull_meV_per_atom": 130, "magnetic_order": "antiferromagnetic"}, "notes_on_the_results": {"notes": ["By Löwdin's projections, Cl's p orbital along the axis of Vzz holds 1.61 electrons, and the two across it 1.92 each on average. These counts move charge from anions to cations, so they compare only between sites with like neighbours, and to about 0.03 electron. In our tests such counts followed large changes of a gradient, but not always those of about 10%.", "The remaining notes are on the crystal's structure and ground state.", "Another structure of this formula, one built by analogy with a form of FeHfCl₆, in space group P-31c, lies 94 meV per atom below the crystal."]}, "run_times": {"this_property": ["r²SCAN+U+rVV10 single point with electric field gradients (16 atoms, 108 k-points, spin-polarised): 39 s on 16 vCPUs (Intel Xeon).", "r²SCAN+U+rVV10 single point (16 atoms, 108 k-points, spin-polarised): 66 s on 16 vCPUs (Intel Xeon).", "Together these used 28 vCPU-minutes."]}}